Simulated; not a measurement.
{"formula": "Sr2TiO4", "space_group": "I4/mmm", "property": "point defect", "of": {"defect": "Cl on O's site", "site": ["O", "4e", 0, 0, 0.1579]}, "method": {"name": "HSE06 supercell at one k-point, with the atoms held where r²SCAN left them after a search in PBEsol, and corrected for its size", "program": "VASP 6.6.1, with our DFT code for the band gap and the permittivities, and pydefect 0.10.1 for the correction", "known_error": "Twenty donors' levels were 0.13 eV from measured ones on average, but the eight deeper than 0.1 eV were 0.3 off and the worst 1.2."}, "notes": ["Only the nearest neighbours are listed, so longer bonds may be left out.", "A shallow level's depth isn't the hybrid's own, since the model takes its mass and permittivity from the study in r²SCAN. In such a compound of Ti, HSE06's gap may be too wide as well as too narrow, and the levels' depths err with it.", "The remaining notes are on the crystal's structure and ground state.", "The gap in r²SCAN is typically 20 to 30% too narrow, by our tests."], "caution": "Some of these results are doubtful; see the notes after them.", "structure": {"cell": {"a": 3.889, "c": 12.584}, "sites": [["Sr", "4e", 0, 0, 0.3547], ["Ti", "2a", 0, 0, 0], ["O", "4c", 0, 0.5, 0], ["O", "4e", 0, 0, 0.1579]], "relaxed_in": "r²SCAN", "starting_structure": "a measured one from the Crystallography Open Database"}, "values": {"host_band_gap_eV": 3.52, "stable_charges": [1, 0], "transition_levels": [{"charges": "+1/0", "above_valence_band_eV": 3.52, "below_conduction_band_eV": 0.0, "kind": "shallow donor"}]}, "ground_state": {"method": "r²SCAN", "program": "our DFT code", "energy_above_hull_meV_per_atom": 0, "magnetic_order": "none"}, "notes_on_the_results": {"notes": ["Charges from +1 to −1 were calculated, in a supercell of 63 atoms whose images lie 10.4 Å apart. There, at one mean-value k-point, away from Γ, VASP relaxed eight defect structures with PBEsol, and then, with r²SCAN, the best at each charge that the defect held. A relaxation stops, often at its first step in the second functional, once it is predicted to gain under 4 meV more in the first or 8 meV in the second, and that gain is counted. One that runs out of steps may have up to 50 meV left. The size correction (after Kumagai and Oba) uses a static permittivity of 19 to 80 by axis. Of two sites it is on the one that is lowest at a charge of +1, by 2.68 eV in PBEsol. Its other charges were started only there, and on another site its levels may differ.", "VASP then ran HSE06 on two of the defect's structures and on the perfect cell, with the atoms held. Those are the states that were stable in r²SCAN or might become so, and the hybrid hasn't tested any other charge. The valence-band top is the perfect cell's highest level, moved by r²SCAN's step from its k-point to the true top, and the gap of 3.5 eV is HSE06's by our DFT code.", "As the Fermi level rises through the gap, the defect's charge goes from +1 to 0. (+1/0) is shallow: no deeper state of its electron was found, and a hydrogen-like model with a calculated band mass of 0.66 free-electron masses binds it by under 0.01 eV. No negative state was found to be stable in the gap.", "Counting from the valence-band top, the study from r²SCAN's energies, in the same gap, has (+1/0) shallow, under 0.01 eV from the conduction-band bottom by a hydrogen-like model.", "At a charge of +1, it has 1 Ti at 2.51 Å, 5 Sr at 2.59 to 2.89 Å and 4 O at 2.93 to 2.96 Å, where O had 1 Ti at 1.99 Å, 5 Sr at 2.48 to 2.75 Å and 4 O at 2.78 Å.", "In HSE06 some of the charge is in a band at a charge of 0, so that state is left out.", "At a charge of −1 the extra electrons spread widely from each of the search's usual starting structures that settled in PBEsol, whose conduction band lies too low. So three distorted starting structures were relaxed again at a k-point where that band lies 0.34 eV higher. None gave a settled structure with those electrons localised in the gap. A DX centre isn't ruled out.", "These further numbers aren't settled. A state at a charge of 0 isn't counted, since some of the charge is in a band. If it is counted, then by HSE06's own states, at +1 and 0, (+1/0) lies 0.15 eV inside the conduction band. The energy of so spread an electron depends on the cell. At its one k-point, the perfect crystal's lowest empty level lies 0.42 eV above the conduction-band bottom, and the electron gains up to 0.15 eV by exchange with itself.", "The remaining notes are on the crystal's structure and ground state.", "Learned potentials relaxed some other structures of this formula and put them higher, and DFT didn't calculate them, so one may still be lower."]}, "run_times": {"this_property": ["Our DFT code, r²SCAN single point (7 atoms, 100 k-points): 4 s on 4 vCPUs (Intel Xeon 6975P-C).", "Our DFT code, HSE06 single point with band energies (7 atoms, 147 k-points, bands at 4 k-points): 29 s on 16 vCPUs (AMD EPYC).", "Our DFT code, r²SCAN single point with band energies (7 atoms, 243 k-points, bands at 4 k-points): 5 s on 4 vCPUs (AMD EPYC).", "Our DFT code, r²SCAN DFPT Γ-point phonons, permittivity and Born charges with their ground state (7 atoms, 147 k-points, further k-points of its own for the field's response): 22 s on 4 vCPUs (Intel Xeon 6975P-C).", "pydefect, finite-size charge corrections, 9 runs: 2 to 3 s each on 4 vCPUs (AMD EPYC), summing to 19 s.", "Its runs, timed or not, include those on the perfect crystal, and the semilocal search for the defect's structures."]}}